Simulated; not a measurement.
{"formula": "SrIr4SnP2", "space_group": "P4/mmm", "property": "orbital make-up of the electronic states", "method": {"name": "r²SCAN, with Löwdin's projections of the states", "program": "our DFT code", "known_error": "In our tests on 61 crystals, our DFT code and VASP agreed within 0.05 eV on a centre and 1 point on a share nine times in ten, but another choice of orbitals often changes a share by 10 to 60% of itself, and typically moves a centre by 0.1 eV, or by 0.3 for an early metal's d and 0.7 for a metal's p."}, "notes": ["Our DFT code projects the states on free atoms' orbitals, made orthogonal by Löwdin's method, and our own script averages over energy, so counts and shares are approximate.", "A shell's centre is the mean energy of the middle 80% of its filled states, over all its element's atoms, and its marks are the means around their 10% and 90% points. Its count includes its share of the bonds, so a formally empty shell has one too.", "Energies are from the Fermi level, and states are counted down to −12 eV, or −17 for Sn 5s, Sn 5p and P 3p. A shell may have gaps between its marks, so its centre is a mean and needn't be a level. Weight in a distant band can pull a mark far out, and the centre too.", "Densities of states are of both spins, and are converged to about 5%, except beside narrow peaks and in dips. Those at the Fermi level are averaged over about 0.1 eV, so beside a steep edge they take in its tail.", "The rest of the states lies in shells that aren't named, such as most elements' outer s, or in no orbital, as between the atoms. Most metals' empty p shells aren't projected on, so their neighbours' counts and shares take in part of that weight.", "The empty d shell of Sr is projected on for the shares, and not for the counts.", "The d shell of Sr is wide enough to take in part of the neighbours' states, so its weight at the Fermi level can be too high.", "These states are calculated without spin–orbit coupling, which would split Ir 5d and Sn 5p."], "structure": {"cell": {"a": 4.065, "c": 8.952}, "sites": [["Sr", "1a", 0, 0, 0], ["Ir", "4i", 0, 0.5, 0.2992], ["Sn", "1b", 0, 0, 0.5], ["P", "2h", 0.5, 0.5, 0.1837]], "relaxed_in": "r²SCAN", "starting_structure": "a calculated one from the Alexandria database"}, "values": {"filled_shells": {"Ir 5d": {"electrons_per_atom": 8.1, "centre_eV": -3.15, "lower_mark_eV": -6.0, "upper_mark_eV": -1.2}, "Sn 5s": {"electrons_per_atom": 1.4, "centre_eV": -8.72, "lower_mark_eV": -9.6, "upper_mark_eV": -3.6}, "Sn 5p": {"electrons_per_atom": 2.7, "centre_eV": -4.23, "lower_mark_eV": -6.7, "upper_mark_eV": -1.6}, "P 3p": {"electrons_per_atom": 3.6, "centre_eV": -5.16, "lower_mark_eV": -7.0, "upper_mark_eV": -1.4}}, "states_at_the_fermi_level_per_eV_per_atom": 0.32, "mean_states_per_eV_per_atom_in_ranges_from_the_fermi_level": {"−1.5 to 0 eV": 0.54, "−0.3 to 0 eV": 0.35, "0 to 0.3 eV": 0.39, "0 to 1.5 eV": 0.35}, "shares_at_the_fermi_level_percent": {"Ir 5d": 47, "P 3p": 27, "Sr 4d": 5, "Sn 5p": 4, "Sn 5s": 3, "the rest": 15}, "states_at_the_fermi_level_per_eV_per_atom_of_its_element": {"Sr 4d": 0.13, "Ir 5d": 0.3, "Sn 5s": 0.073, "Sn 5p": 0.092, "P 3p": 0.34}}, "ground_state": {"method": "r²SCAN", "program": "our DFT code", "energy_above_hull_meV_per_atom": 60, "magnetic_order": "none"}, "notes_on_the_results": {"notes": ["Within 1.5 eV of the Fermi level the density of states, per eV and atom and averaged over about 0.1 eV, is highest (1.03) at the lower end of that range. Within 1.5 eV of the Fermi level it is lowest (0.19) at +0.95 eV."]}, "run_times": {"this_property": ["Our DFT code, r²SCAN single point with density of states, 2 runs (8 atoms, 324 k-points, 2,048-point k-mesh for the density of states): 9 s each on 16 vCPUs (AMD EPYC).", "Of these, the runs added for the analysis of the shells (methods run: r²SCAN) used 2.4 vCPU-minutes.", "Of these, the runs added for the analysis of the Fermi level (methods run: r²SCAN) used 2.4 vCPU-minutes.", "A calculation may also rest on runs that weren't added for it."]}}